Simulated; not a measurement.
{"formula": "Al3O3N", "space_group": "R-3m", "property": "point defect", "of": {"defect": "O on N's site"}, "method": {"name": "r²SCAN supercell at one k-point, searched from several starting structures in PBEsol, relaxed in VASP, given its energies by single points in our DFT code, corrected for its size, and set against HSE06's band edges", "program": "VASP 6.6.1 for the supercells' structures, with our DFT code for their energies, our DFT code for the band edges and the permittivity, and pydefect 0.10.1 for the correction", "known_error": "This sort of defect wasn't checked systematically, but donors' levels deeper than 0.1 eV were 0.4 eV from measured ones on average, and anion vacancies' 0.6 eV; formation energies were 0.5 eV off for Schottky and Frenkel pairs, nearly all in halides, and a like calculation of neutral oxygen vacancies was 0.8 eV off. All those tests but the oxygen vacancies' had VASP's energies for the supercells, and not our DFT code's. The cells weren't relaxed again in our DFT code, which would usually change the energies only slightly."}, "notes": ["Charges from +1 to −1 were calculated, in a supercell of 84 atoms whose images lie 9.8 Å apart. There, at one mean-value k-point, away from Γ, VASP relaxed eleven defect structures with PBEsol, and then, with r²SCAN, the best at each charge that the defect held. A relaxation stops, often at its first step in the second functional, once it is predicted to gain under 4 meV more in the first or 8 meV in the second, and that gain is counted. One that runs out of steps may have up to 50 meV left. The size correction (after Kumagai and Oba) uses a static permittivity of 9.6 to 10.2 by axis.", "The remaining notes are on the crystal's structure and ground state.", "The gap in r²SCAN is typically 20 to 30% too narrow, by our tests."], "caution": "Some of these results are doubtful; see the notes after them.", "values": {"host_band_gap_eV": 5.85, "stable_charges": null, "transition_levels": [{"charges": "+1/0", "above_valence_band_eV": null, "below_conduction_band_eV": null}], "formation_energy_with_fermi_level_at_valence_band_top_eV": {"+1": -3.82, "0": null}, "formation_energy_with_fermi_level_in_mid_gap_eV": -0.9, "growth_for_these_energies": {"favours_the_defect": "most", "chemical_potentials_from_elements_at_0_K_eV": {"O": -5.51, "N": -3.26}, "in_equilibrium_with": ["the phases into which the crystal would decompose, in its place", "elemental Al", "solid AlN from the Materials Project", "solid Al₂O₃ from the Materials Project"]}, "opposite_growth": {"chemical_potentials_from_elements_at_0_K_eV": {"O": -4.03, "N": -1.03}, "in_equilibrium_with": ["the phases into which the crystal would decompose, in its place", "N₂ gas at 1000 K and 1 bar", "solid AlN from the Materials Project", "solid Al₂O₃ from the Materials Project"], "adds_to_formation_energy_eV": 0.74}}, "structure": {"cell": {"a": 5.617, "c": 13.954}, "sites": [["Al", "3a", 0, 0, 0], ["Al", "6c", 0, 0, 0.3675], ["Al", "9d", 0.5, 0, 0.5], ["O", "18h", 0.1579, 0.8421, 0.0826], ["N", "6c", 0, 0, 0.2376]], "relaxed_in": "r²SCAN", "starting_structure": "a calculated one from the Materials Project"}, "ground_state": {"method": "r²SCAN", "program": "our DFT code", "energy_above_hull_meV_per_atom": 57, "magnetic_order": "none"}, "notes_on_the_results": {"notes": ["Aligned by the mean electrostatic potential, HSE06's valence-band top lies 0.78 eV below r²SCAN's, and its conduction-band bottom 0.06 eV above r²SCAN's, whose gap is 5.01 eV with the supercell's settings. Unless it is said below, a deep level stays put while those edges move, so its depth changes by that edge's shift.", "The formation energies and levels are from single points in our DFT code with r²SCAN, at the same k-point, on the structures that VASP relaxed: the perfect cell's and the defect's at charges of +1, 0 and −1. The elements' energies are our DFT code's too, as the chemical potentials are. The structures, the spins, the orbitals that decide which states count and the trapped electron's binding are VASP's. So are r²SCAN's own gap and band edges above.", "The level (+1/0) isn't settled: at a charge of 0, the search for a trapped electron found only one that has at most a quarter of its orbital on any one atom, and whose depth this method can't give. Such a carrier can still be a small polaron that one atom shares with its neighbours. By r²SCAN or r²SCAN+rVV10, with the self-interaction taken out, most that we examined had over two thirds of their orbital on seven atoms. Whatever that state's energy, the charges +1 and −1 cross 5.62 eV above the valence-band top and 0.23 eV below the conduction-band bottom, so the donor level is at least that deep.", "At a charge of +1, it has 4 Al at 1.84 to 1.97 Å, where N had 4 Al at 1.81 to 1.90 Å. At a charge of −1, it has 3 Al at 1.85 to 1.90 Å, where N had 4 Al at 1.81 to 1.90 Å (of which 1 Al is now 2.79 Å away), and one Al atom has moved 0.8 Å away from the defect's site.", "These energies put the crystal 57 meV per atom above its competing phases of other formulas, so it is taken as level with them, which narrows the chemical potentials' range or fixes them.", "These further numbers aren't settled. A state at a charge of 0 isn't counted, since a carrier might trap itself more deeply. If it is counted, then by r²SCAN's own states, at +1, 0 and −1, (+1/0) lies 0.01 eV inside the conduction band. At a charge of 0 the search for a trapped electron found one that is bound by 0.42 eV, but only 22% of it lies on its leading atom. The distortion that traps the electron costs 2.37 eV, so that its light would peak at 3.06 eV.", "Whether a charge more negative than 0 is stable isn't known, since that turns on an energy that this method can't give.", "These numbers aren't settled, and are only for information. The charges that came out stable are +1 and −1. With the Fermi level at the valence-band top, the formation energy came out at 1.98 eV or less at a charge of 0 and 7.42 eV at −1. A bound isn't a run's energy, but that of the next charge with a weakly bound carrier added. Counted from the valence-band top, the runs put the level (+1/−1) at 5.62 eV.", "N₂ and O₂ are taken as no richer than at 1000 K and 1 bar, and all else is at 0 K. With the Fermi level less than 3.82 eV above the valence-band top its energy is below zero, so it would form until it had pushed the Fermi level back. No growth is in equilibrium with so unstable a crystal. Its own atoms' chemical potentials are on average 0.06 eV higher than those that are used, and one element's may be many times that, which would shift the formation energies, but not the levels.", "Only the nearest neighbours are listed, so longer bonds may be left out. HSE06 often makes so wide a gap too narrow, by a few tenths of an eV or, in the widest, by over 2 eV, so levels may lie further from one edge or both than is given, and one just inside the true gap may be missed. The edges' error also passes into the formation energies of charged states, and of those with a shallow or localised carrier.", "Another form of this crystal is 4 meV per atom lower, so this one may be unstable to a distortion that this supercell can't hold."]}, "run_times": {"this_property": ["Our DFT code, r²SCAN single point (14 atoms, 4×4×4 k-mesh): 5 s on 4 vCPUs (AMD EPYC).", "Our DFT code, HSE06 single point (14 atoms, 50 k-points): 9 s on 16 vCPUs (AMD EPYC).", "Our DFT code, r²SCAN single point with band energies (14 atoms, 5×5×5 k-mesh, bands at 4 k-points): 9 s on 4 vCPUs (AMD EPYC).", "Our DFT code, r²SCAN DFPT Γ-point phonons, permittivity and Born charges with their ground state (14 atoms, 4×4×4 k-mesh, further k-points of its own for the field's response): 13 s on 16 vCPUs (AMD EPYC).", "pydefect, finite-size charge corrections, 13 runs: 2 to 7 s each on 4 vCPUs, summing to 69 s.", "Our DFT code, r²SCAN single point, 4 runs (84 atoms, 1 k-point): from 16 s to 66 s (spin-polarised) on 4 vCPUs (Intel Xeon), summing to 2.6 min.", "Its runs, timed or not, include those on the perfect crystal, and any on an element, but not those behind its hull of competing phases."]}}